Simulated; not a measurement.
{"formula": "CuGeO3", "space_group": "Pmma", "property": "effective masses", "method": {"name": "r²SCAN+rVV10 without spin–orbit coupling or phonons, as the bare bands' conductivity masses, averaged over each edge's carriers at 300 K", "program": "Our DFT code and BoltzTraP2 26.3.1"}, "notes": ["A carrier's mass is the harmonic mean over directions.", "The distance to the next band is the least at one k-point, among the states within 0.1 eV of the edge.", "The moments are held in their order, which a real crystal may have lost at 300 K. Another order, even of nearly the same energy, can halve or double a heavy mass.", "The remaining notes are on the crystal's structure and ground state.", "Without a U, the gap in r²SCAN+rVV10 of a compound with moments on an open d shell can be several times too narrow.", "r²SCAN+rVV10 can choose the wrong magnetic order, or give one to a crystal that really has none."], "caution": "Some of these results are doubtful; see the notes after them.", "structure": {"cell": {"a": 8.23, "b": 2.947, "c": 4.819}, "sites": [["Cu", "2a", 0, 0, 0], ["Ge", "2f", 0.25, 0.5, 0.4337], ["O", "2e", 0.25, 0, 0.6403], ["O", "4j", 0.0776, 0.5, 0.2222]], "relaxed_in": "r²SCAN+rVV10", "starting_structure": "a measured one from the Crystallography Open Database"}, "values": {"electron_mass_mₑ": 3.7, "electron_masses_by_direction_mₑ": {"along b": 1.4, "along c": 16, "along a": 30}, "electron_density_of_states_mass_mₑ": 9.9, "effective_density_of_conduction_states_at_300_K_per_cm3": 7.8e+20, "distance_to_the_next_conduction_band_of_its_spin_eV": 0.0, "hole_mass_mₑ": 3.6, "hole_masses_by_direction_mₑ": {"along b": 1.9, "along c": 3.5, "along a": 27}, "hole_density_of_states_mass_mₑ": 5.4, "effective_density_of_valence_states_at_300_K_per_cm3": 3.1e+20, "distance_to_the_next_valence_band_of_its_spin_eV": 0.0}, "ground_state": {"method": "r²SCAN+rVV10", "program": "our DFT code", "energy_above_hull_meV_per_atom": 61, "magnetic_order": "antiferromagnetic"}, "notes_on_the_results": {"notes": ["HSE06 puts a band edge in another valley, so the masses may differ from these.", "The gap of these bands, 1.65 eV, is well under HSE06's, 3.87, but HSE06 can overstate the gaps of such compounds, so either may be the nearer.", "The magnetic cell is twice as large as the crystal's primitive cell. That folds the bands, so the next band can be the same one, brought from another wavevector.", "The remaining notes are on the crystal's structure and ground state.", "An estimate puts this formula's other structure higher. It rests on a stored DFT result in VASP's r²SCAN+rVV10, shifted by a fit to the scale of our DFT code's r²SCAN+rVV10. Only the shift depends on a structure that a learned potential relaxed."], "on_the_method": {"known_error": "We have no test on magnets or on bands as narrow as its electrons' and holes', whose masses depend strongly on the functional, and whose real carriers often hop as small polarons."}}, "run_times": {"this_property": ["Our DFT code, r²SCAN+rVV10 single point with band energies, 7 runs (20 atoms, 180 k-points, spin-polarised): from 14 s (bands at 1 k-point) to 1.7 min (bands at 320 k-points) on 16 vCPUs, summing to 6.0 min.", "BoltzTraP2, band interpolation and Boltzmann transport (20 atoms, 16 bands, 582 irreducible k-points): 26 s on 4 vCPUs (AMD EPYC).", "Together these used 97 vCPU-minutes."]}}